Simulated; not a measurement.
{"material": "BaHf₀.₇₅Sn₀.₂₅O₃/La₀.₅Bi₀.₅YO₃ on BaSnO₃(001)", "family": "junctions of perovskite oxides", "design": {"substrate": "BaSnO3", "face": "001", "first": "BaHf0.75Sn0.25O3", "second": "La0.5Bi0.5YO3"}, "junction": "BaHf₀.₇₅Sn₀.₂₅O₃/La₀.₅Bi₀.₅YO₃ on BaSnO₃(001)", "structure": "perovskite", "substrate": "BaSnO₃", "face": "(001)", "method": {"program": "dft", "version": "0.2.0 for most permittivities and relaxations of superlattices", "settings": "PAW at 520 eV. Each layer is relaxed in r²SCAN as a strained bulk crystal. Its band edges are those of a dielectric-dependent hybrid, which is PBE0 with its share of exact exchange set once to the inverse of the layer's electronic permittivity in r²SCAN. r²SCAN adds the shifts from a finer k-mesh and from spin–orbit coupling. The potentials at the atoms of an r²SCAN superlattice line up the two layers, whose middles are held while the interfaces relax, and the barriers are the mean of its two interfaces'."}, "check_against_measurements": {"summary": "The barrier for holes was compared with five measured junctions (Schafranek et al., 2011; Treske et al., 2015; Baniecki et al., 2017; Kim et al., 2019; Hoffmann et al., 2026), which are too few for a verdict. Two of the five are photoemission values that their authors think 0.3 and 0.4 eV too small, and two more junctions were left out since laboratories disagree. Its mean error was 0.58 eV in a value, more than the measured values' mean size of 0.34 eV, and 0.43 eV in a change between two junctions, which beats predicting no change (0.73 eV) only through one of the five. Two barriers calculated as 1.1 eV were measured as 0.16 and 0.30 eV, and one calculated as −0.54 eV as 0.15 eV. HSE06, which hadn't been chosen beforehand, did better on the same five, with 0.37 eV in a value and 0.16 eV in a change. The barrier for electrons did worse than predicting no change, with a mean error of 1.2 eV on six junctions, whose values were derived from valence offsets and gaps, or from tunnelling fits that their authors call underestimates (Kim et al., 2017 and 2019; Cho et al., 2021). Alloys and the gaps are unchecked.", "properties": {"barrier for holes": {"bar": "missed, with too few cases, an error in a change of 0.43 eV, against a bar of 0.35 and 0.73 for predicting no change, and an error in a value of 0.58 eV, against a bar of 0.17", "least_change_taken_as_resolved": "0.75 eV"}}, "failed": {"barrier for electrons": "an error in a change of 0.83 eV, against a bar of 0.13 and 0.27 for predicting no change"}}, "warnings": "An alloy is one small ordered cell, the interfaces are undoped, and the atoms don't vibrate. Whether a layer could be grown, or would relax its strain, separate or take another structure, is untested. Each bulk layer keeps a centre of inversion, so a ferroelectric is calculated unpolarised. The superlattice's free planes can polarise. In five junctions with a titanate, barring their moves in the plane changed the r²SCAN line-up by up to 0.05 eV. Relaxed in the DFT code's r²SCAN, eleven alloys' lattice constants lay from 0.1% below to 0.8% above the interpolated ones, so an alloy's strains can be out by that much. Two B cations in equal amounts are in rock-salt order, whose gap may be far from a random alloy's. The layers share an AO plane at one interface and a BO₂ plane at the other, and the barriers are the mean of the two. Those planes leave no charge even where the cations' valences differ, so any electron gas is left out.", "definitions": "The barrier for electrons is the second layer's conduction edge less the first's, and that for holes is the first's valence edge less the second's. Of the four methods, the last is the result, and the only one that the check against measurements speaks of. The substrate only sets the lattice in the plane. Strain is positive under tension, against a lattice that in an alloy is interpolated linearly between calculated ones.", "barriers_from_the_first_layer_into_the_second_eV": {"r²SCAN": {"electrons": 0.27, "holes": -1.151}, "HSE06": {"electrons": 0.209, "holes": -1.411}, "dielectric-dependent hybrid": {"electrons": 0.14, "holes": -1.516}, "that hybrid with spin–orbit coupling": {"electrons": -0.497, "holes": -1.515}}, "calculated_alignment": "straddling (type I)", "layers": [{"material": "BaHf₀.₇₅Sn₀.₂₅O₃", "is_an_ordered_model_of_an_alloy": true, "strains_along_the_cell_vectors_in_the_plane_percent": [-0.83, -0.83], "principal_strains_in_the_plane_percent": [-0.83, -0.83], "strain_along_the_growth_percent": 0.44, "mean_bonds_A": {"Hf–O": 2.076, "Sn–O": 2.069}, "mean_B_O_B_angles_degrees": {"in the plane": 179.9, "across the plane": 179.9}, "electronic_permittivity_r2scan": 4.27, "share_of_exact_exchange": 0.234, "orbitals_of_the_edges_r2scan": {"valence": {"O 2p": 1.0}, "conduction": {"Hf 5d": 0.996}}, "gap_eV": {"r²SCAN": 4.454, "HSE06": 5.467, "dielectric-dependent hybrid": 6.072, "that hybrid with spin–orbit coupling": 6.04}, "structure_before_relaxing_A": {"symbols": ["O", "O", "O", "O", "O", "O", "O", "O", "O", "O", "O", "O", "Hf", "Hf", "Hf", "Sn", "Ba", "Ba", "Ba", "Ba"], "cell": [[5.842, 0.0, 0.0], [0.0, 5.842, 0.0], [0.0, 0.0, 8.372856]], "positions": [[1.31445, 1.60655, -0.209325], [4.23545, 1.31445, 0.209325], [1.60655, 4.52755, -0.209325], [4.52755, 4.23545, 0.209325], [0.292095, 0.0, 2.093214], [2.628905, 2.921, 2.093214], [1.31445, 1.60655, 4.395753], [4.23545, 1.31445, 3.977103], [1.60655, 4.52755, 4.395753], [4.52755, 4.23545, 3.977103], [-0.292095, 0.0, 6.279642], [3.213095, 2.921, 6.279642], [0.0, 0.0, 0.0], [2.921, 2.921, 0.0], [0.0, 0.0, 4.186428], [2.921, 2.921, 4.186428], [2.921, 0.0, 2.093214], [0.0, 2.921, 2.093214], [2.921, 0.0, 6.279642], [0.0, 2.921, 6.279642]]}, "structure_after_relaxing_A": {"symbols": ["O", "O", "O", "O", "O", "O", "O", "O", "O", "O", "O", "O", "Hf", "Hf", "Hf", "Sn", "Ba", "Ba", "Ba", "Ba"], "cell": [[5.842, 0.0, 0.0], [0.0, 5.842, 0.0], [-2.5e-05, 3.7e-05, 8.367918]], "positions": [[1.458509, 1.462776, 8.367175], [4.379283, 1.458553, 0.000697], [1.462691, 4.383484, 8.367222], [4.383465, 4.379261, 0.000743], [0.000929, 3.2e-05, 2.095157], [2.920005, 2.920977, 2.097269], [1.465547, 1.463898, 4.184698], [4.378092, 1.465564, 4.183274], [1.463883, 4.376473, 4.184644], [4.376427, 4.378139, 4.18322], [5.841046, 5e-06, 6.272761], [2.92197, 2.921059, 6.270649], [0.0, -0.0, -0.0], [2.921, 2.921, -0.0], [-1.3e-05, 1.8e-05, 4.183959], [2.920987, 2.921018, 4.183959], [2.920969, 2e-05, 2.098529], [-1.2e-05, 2.921006, 2.098456], [2.921005, 1.7e-05, 6.26939], [-1.3e-05, 2.92103, 6.269462]]}}, {"material": "La₀.₅Bi₀.₅YO₃", "is_an_ordered_model_of_an_alloy": true, "strains_along_the_cell_vectors_in_the_plane_percent": [-2.41, -2.41], "principal_strains_in_the_plane_percent": [-2.41, -2.41], "strain_along_the_growth_percent": 2.72, "mean_bonds_A": {"Y–O": 2.256}, "mean_B_O_B_angles_degrees": {"in the plane": 136.5, "across the plane": 139.1}, "electronic_permittivity_r2scan": 4.77, "share_of_exact_exchange": 0.21, "orbitals_of_the_edges_r2scan": {"valence": {"O 2p": 0.819, "La 4f": 0.009, "Bi 6s": 0.152, "Bi 6p": 0.007}, "conduction": {"O 2s": 0.083, "O 2p": 0.167, "Y 5s": 0.027, "Y 4d": 0.168, "La 5d": 0.037, "La 4f": 0.037, "Bi 6p": 0.472}}, "gap_eV": {"r²SCAN": 3.573, "HSE06": 4.265, "dielectric-dependent hybrid": 4.696, "that hybrid with spin–orbit coupling": 4.029}, "structure_before_relaxing_A": {"symbols": ["O", "O", "O", "O", "O", "O", "O", "O", "O", "O", "O", "O", "Y", "Y", "Y", "Y", "La", "Bi", "La", "Bi"], "cell": [[5.842, 0.0, 0.0], [0.0, 5.842, 0.0], [0.0, 0.0, 8.589583]], "positions": [[1.31445, 1.60655, -0.214752], [4.23545, 1.31445, 0.214752], [1.60655, 4.52755, -0.214752], [4.52755, 4.23545, 0.214752], [0.292083, 0.0, 2.147396], [2.628917, 2.921, 2.147396], [1.31445, 1.60655, 4.509543], [4.23545, 1.31445, 4.080039], [1.60655, 4.52755, 4.509543], [4.52755, 4.23545, 4.080039], [-0.292083, 0.0, 6.442187], [3.213083, 2.921, 6.442187], [0.0, 0.0, 0.0], [2.921, 2.921, 0.0], [0.0, 0.0, 4.294791], [2.921, 2.921, 4.294791], [2.921, 0.0, 2.147396], [0.0, 2.921, 2.147396], [2.921, 0.0, 6.442187], [0.0, 2.921, 6.442187]]}, "structure_after_relaxing_A": {"symbols": ["O", "O", "O", "O", "O", "O", "O", "O", "O", "O", "O", "O", "Y", "Y", "Y", "Y", "La", "Bi", "La", "Bi"], "cell": [[5.842, 0.0, 0.0], [0.0, 5.842, 0.0], [0.0, 0.0, 8.69483]], "positions": [[1.089351, 1.830869, 7.999646], [3.938905, 1.042216, 0.485915], [1.903095, 4.799784, 8.208915], [4.752649, 4.011131, 0.695184], [0.713086, 0.25207, 2.173707], [2.103973, 3.202499, 2.173707], [1.089351, 1.830869, 5.042598], [3.938905, 1.042216, 3.8615], [1.903095, 4.799784, 4.833329], [4.752649, 4.011131, 3.652231], [5.128914, -0.25207, 6.521122], [3.738027, 2.639501, 6.521122], [0.0, -0.0, -0.0], [2.921, 2.921, 0.0], [0.0, -0.0, 4.347415], [2.921, 2.921, 4.347415], [2.976499, -0.251582, 2.173707], [-0.086758, 2.742662, 2.173707], [2.865501, 0.251582, 6.521122], [0.086758, 3.099338, 6.521122]]}}], "superlattice": {"thicknesses_A": {"BaHf₀.₇₅Sn₀.₂₅O₃": 23.0, "La₀.₅Bi₀.₅YO₃": 28.3}, "atoms_held": [1, 3, 6, 8, 11, 14, 17, 20, 23, 26, 29, 31, 34, 36, 39, 42, 45, 48, 51, 53, 56, 59, 63, 66, 70, 73, 76, 79, 82, 85, 89, 92, 95, 98, 102, 105, 108, 111, 115, 118], "structure_before_relaxing_A": {"symbols": ["O", "O", "O", "O", "O", "O", "O", "O", "O", "O", "O", "O", "O", "O", "O", "O", "O", "O", "O", "O", "O", "O", "O", "O", "O", "O", "O", "O", "O", "O", "O", "O", "O", "Hf", "Hf", "Hf", "Hf", "Hf", "Hf", "Hf", "Hf", "Sn", "Sn", "Sn", "Ba", "Ba", "Ba", "Ba", "Ba", "Ba", "Ba", "Ba", "Ba", "Ba", "Ba", "O", "O", "O", "O", "O", "O", "O", "O", "O", "O", "O", "O", "O", "O", "O", "O", "O", "O", "O", "O", "O", "O", "O", "O", "O", "O", "O", "O", "O", "O", "O", "O", "O", "O", "O", "O", "O", "O", "O", "Y", "Y", "Y", "Y", "Y", "Y", "Y", "Y", "Y", "Y", "Y", "Y", "Y", "La", "La", "La", "Bi", "Bi", "Bi", "La", "La", "La", "La", "Bi", "Bi", "Bi"], "cell": [[5.842, 0.0, 0.0], [0.0, 5.842, 0.0], [-6.9e-05, 0.000102, 51.269972]], "positions": [[1.458465, 1.462841, 51.269229], [1.458509, 1.462776, 8.367175], [1.458484, 1.462813, 16.735093], [4.379258, 1.45859, 8.368615], [4.379233, 1.458627, 16.736533], [1.462647, 4.383549, 51.269276], [1.462691, 4.383484, 8.367222], [1.462666, 4.383521, 16.73514], [4.38344, 4.379298, 8.368661], [4.383415, 4.379335, 16.736579], [0.000929, 3.2e-05, 2.095157], [0.000904, 6.9e-05, 10.463075], [0.000879, 0.000106, 18.830993], [2.920005, 2.920977, 2.097269], [2.91998, 2.921014, 10.465187], [2.919955, 2.921051, 18.833105], [1.465547, 1.463898, 4.184698], [1.465522, 1.463935, 12.552616], [1.465497, 1.463972, 20.920534], [4.378092, 1.465564, 4.183274], [4.378067, 1.465601, 12.551192], [4.378042, 1.465638, 20.91911], [1.463883, 4.376473, 4.184644], [1.463858, 4.37651, 12.552562], [1.463833, 4.376547, 20.92048], [4.376427, 4.378139, 4.18322], [4.376402, 4.378176, 12.551138], [4.376377, 4.378213, 20.919056], [5.841046, 5.842005, 6.272761], [5.841021, 4.2e-05, 14.640679], [2.92197, 2.921059, 6.270649], [2.921945, 2.921096, 14.638567], [2.92192, 2.921133, 23.006485], [0.0, 0.0, -0.0], [5.841975, 3.7e-05, 8.367918], [5.84195, 7.4e-05, 16.735836], [2.920975, 2.921037, 8.367918], [2.92095, 2.921074, 16.735836], [5.841987, 1.8e-05, 4.183959], [5.841962, 5.5e-05, 12.551877], [5.841937, 9.2e-05, 20.919795], [2.920987, 2.921018, 4.183959], [2.920962, 2.921055, 12.551877], [2.920937, 2.921092, 20.919795], [2.920969, 2e-05, 2.098529], [2.920944, 5.7e-05, 10.466447], [2.920919, 9.4e-05, 18.834365], [5.841988, 2.921006, 2.098456], [5.841963, 2.921043, 10.466374], [5.841938, 2.92108, 18.834292], [2.921005, 1.7e-05, 6.26939], [2.92098, 5.4e-05, 14.637308], [5.841987, 2.92103, 6.269462], [5.841962, 2.921067, 14.63738], [5.841937, 2.921104, 23.005298], [1.089282, 1.830971, 24.490298], [1.089282, 1.830971, 33.185128], [1.089282, 1.830971, 41.879958], [3.938836, 1.042318, 25.671397], [3.938836, 1.042318, 34.366227], [3.938836, 1.042318, 43.061057], [3.938905, 1.042216, 0.485915], [1.903026, 4.799886, 24.699567], [1.903026, 4.799886, 33.394397], [1.903026, 4.799886, 42.089227], [4.75258, 4.011233, 25.880666], [4.75258, 4.011233, 34.575496], [4.75258, 4.011233, 43.270326], [4.752649, 4.011131, 0.695184], [0.713017, 0.252172, 27.359189], [0.713017, 0.252172, 36.054019], [0.713017, 0.252172, 44.748849], [2.103904, 3.202601, 27.359189], [2.103904, 3.202601, 36.054019], [2.103904, 3.202601, 44.748849], [1.089282, 1.830971, 30.22808], [1.089282, 1.830971, 38.92291], [1.089282, 1.830971, 47.61774], [3.938836, 1.042318, 29.046982], [3.938836, 1.042318, 37.741812], [3.938836, 1.042318, 46.436642], [1.903026, 4.799886, 30.018811], [1.903026, 4.799886, 38.713641], [1.903026, 4.799886, 47.408471], [4.75258, 4.011233, 28.837713], [4.75258, 4.011233, 37.532543], [4.75258, 4.011233, 46.227373], [5.128845, 5.590032, 23.011774], [5.128845, 5.590032, 31.706604], [5.128845, 5.590032, 40.401434], [5.128845, 5.590032, 49.096264], [3.737958, 2.639603, 31.706604], [3.737958, 2.639603, 40.401434], [3.737958, 2.639603, 49.096264], [5.841931, 0.000102, 25.185482], [5.841931, 0.000102, 33.880312], [5.841931, 0.000102, 42.575142], [2.920931, 2.921102, 25.185482], [2.920931, 2.921102, 33.880312], [2.920931, 2.921102, 42.575142], [2.921, 2.921, 0.0], [5.841931, 0.000102, 29.532897], [5.841931, 0.000102, 38.227727], [5.841931, 0.000102, 46.922557], [2.920931, 2.921102, 29.532897], [2.920931, 2.921102, 38.227727], [2.920931, 2.921102, 46.922557], [2.97643, 5.59052, 27.359189], [2.97643, 5.59052, 36.054019], [2.97643, 5.59052, 44.748849], [5.755173, 2.742764, 27.359189], [5.755173, 2.742764, 36.054019], [5.755173, 2.742764, 44.748849], [2.865432, 0.251684, 23.011774], [2.865432, 0.251684, 31.706604], [2.865432, 0.251684, 40.401434], [2.865432, 0.251684, 49.096264], [0.086689, 3.09944, 31.706604], [0.086689, 3.09944, 40.401434], [0.086689, 3.09944, 49.096264]]}, "structure_after_relaxing_A": {"symbols": ["O", "O", "O", "O", "O", "O", "O", "O", "O", "O", "O", "O", "O", "O", "O", "O", "O", "O", "O", "O", "O", "O", "O", "O", "O", "O", "O", "O", "O", "O", "O", "O", "O", "Hf", "Hf", "Hf", "Hf", "Hf", "Hf", "Hf", "Hf", "Sn", "Sn", "Sn", "Ba", "Ba", "Ba", "Ba", "Ba", "Ba", "Ba", "Ba", "Ba", "Ba", "Ba", "O", "O", "O", "O", "O", "O", "O", "O", "O", "O", "O", "O", "O", "O", "O", "O", "O", "O", "O", "O", "O", "O", "O", "O", "O", "O", "O", "O", "O", "O", "O", "O", "O", "O", "O", "O", "O", "O", "O", "Y", "Y", "Y", "Y", "Y", "Y", "Y", "Y", "Y", "Y", "Y", "Y", "Y", "La", "La", "La", "Bi", "Bi", "Bi", "La", "La", "La", "La", "Bi", "Bi", "Bi"], "cell": [[5.842, 0.0, 0.0], [0.0, 5.842, 0.0], [-6.9e-05, 0.000102, 51.269972]], "positions": [[1.064878, 1.730599, 50.755416], [1.458509, 1.462776, 8.367175], [1.450415, 1.46688, 16.715472], [4.379258, 1.45859, 8.368615], [4.374762, 1.460076, 16.7862], [1.742475, 4.79967, 50.838972], [1.462691, 4.383484, 8.367222], [1.460641, 4.385276, 16.681341], [4.38344, 4.379298, 8.368661], [4.380862, 4.376102, 16.764275], [0.135022, 0.023593, 2.03902], [0.000904, 6.9e-05, 10.463075], [0.09243, -0.046345, 18.82912], [2.791204, 2.92753, 2.141844], [2.91998, 2.921014, 10.465187], [2.798426, 2.956736, 18.837368], [1.488017, 1.415254, 4.257163], [1.465522, 1.463935, 12.552616], [1.500325, 1.424736, 21.034892], [4.395888, 1.466935, 4.153983], [4.378067, 1.465601, 12.551192], [4.401232, 1.484463, 20.716375], [1.423203, 4.336962, 4.257102], [1.463858, 4.37651, 12.552562], [1.494758, 4.412096, 21.100546], [4.358958, 4.386301, 4.146177], [4.376402, 4.378176, 12.551138], [4.335693, 4.417915, 20.852496], [5.808939, 5.837019, 6.271276], [5.841021, 4.2e-05, 14.640679], [2.952392, 2.917657, 6.275543], [2.921945, 2.921096, 14.638567], [3.127099, 2.658883, 22.949692], [-0.083302, -0.000337, -0.112432], [5.841975, 3.7e-05, 8.367918], [5.846577, -0.002612, 16.735537], [2.920975, 2.921037, 8.367918], [2.906723, 2.924378, 16.731999], [5.850212, -0.015148, 4.174979], [5.841962, 5.5e-05, 12.551877], [5.831335, 0.01481, 20.92459], [2.90931, 2.90771, 4.193238], [2.920962, 2.921055, 12.551877], [2.933336, 2.926294, 20.916596], [2.906712, -0.027007, 2.150766], [2.920944, 5.7e-05, 10.466447], [2.919439, 0.001502, 18.82835], [5.838315, 2.877572, 2.165959], [5.841963, 2.921043, 10.466374], [5.829784, 2.926331, 18.812796], [2.923414, -0.007022, 6.271357], [2.92098, 5.4e-05, 14.637308], [5.838008, 2.912643, 6.273568], [5.841962, 2.921067, 14.63738], [5.869721, 3.00351, 22.986315], [0.886558, 2.005973, 25.107468], [1.089282, 1.830971, 33.185128], [1.095185, 1.833705, 41.878026], [3.856387, 0.952469, 25.345651], [3.938836, 1.042318, 34.366227], [3.960554, 1.06653, 43.087303], [4.034702, 1.021394, 0.093266], [1.889464, 4.813865, 24.535277], [1.903026, 4.799886, 33.394397], [1.909551, 4.808628, 42.092802], [4.711873, 4.031617, 25.803385], [4.75258, 4.011233, 34.575496], [4.743038, 4.032781, 43.282241], [4.876516, 4.005365, 0.073004], [0.738268, 0.214494, 27.380154], [0.713017, 0.252172, 36.054019], [0.73729, 0.261118, 44.753162], [2.136576, 3.270112, 27.3719], [2.103904, 3.202601, 36.054019], [2.087404, 3.215392, 44.741487], [1.113782, 1.826395, 30.228284], [1.089282, 1.830971, 38.92291], [1.159509, 1.782016, 47.722531], [3.938977, 1.054182, 29.002658], [3.938836, 1.042318, 37.741812], [3.961329, 1.044563, 46.463509], [1.885397, 4.78424, 30.055358], [1.903026, 4.799886, 38.713641], [1.931091, 4.813336, 47.415864], [4.699611, 4.082326, 28.759248], [4.75258, 4.011233, 37.532543], [4.755206, 4.027979, 46.238034], [5.436259, 5.876221, 22.959028], [5.1221, 5.595126, 31.707288], [5.128845, 5.590032, 40.401434], [5.244118, 5.624942, 49.124649], [3.755687, 2.639775, 31.70523], [3.737958, 2.639603, 40.401434], [3.692228, 2.68075, 49.037108], [5.911163, 0.000422, 25.247052], [5.841931, 0.000102, 33.880312], [5.852175, 0.009076, 42.579425], [2.855363, 2.90728, 25.210382], [2.920931, 2.921102, 33.880312], [2.915532, 2.926011, 42.576353], [2.961743, 2.964233, -0.067319], [5.843449, -0.005851, 29.536113], [5.841931, 0.000102, 38.227727], [5.886893, 0.025176, 46.911766], [2.968452, 2.946616, 29.540535], [2.920931, 2.921102, 38.227727], [2.883215, 2.917539, 46.907102], [3.050576, 5.597182, 27.348026], [2.97643, 5.59052, 36.054019], [3.002949, 5.594245, 44.763524], [5.851958, 2.729906, 27.234401], [5.755173, 2.742764, 36.054019], [5.732498, 2.762165, 44.752945], [3.032531, 0.147681, 22.99167], [2.861063, 0.259301, 31.707581], [2.865432, 0.251684, 40.401434], [2.861578, 0.273204, 49.089262], [0.115807, 3.10098, 31.693576], [0.086689, 3.09944, 40.401434], [0.008433, 3.126161, 49.23293]]}}, "run_times": ["r²SCAN relaxation of a strained layer in the DFT code, 2 runs (20 atoms): 62 to 95 s each on 16 vCPUs (AMD EPYC, Intel Xeon).", "r²SCAN bands and permittivity of a strained layer in the DFT code (20 atoms): 335 s on 16 vCPUs (AMD EPYC).", "r²SCAN, HSE06, dielectric-dependent hybrid and spin–orbit levels of a strained layer in the DFT code, 2 runs (20 atoms): 419 to 573 s each on 16 vCPUs (Intel Xeon).", "r²SCAN relaxation of a strained layer in the DFT code, 2 runs (20 atoms): 155 to 164 s each on 16 vCPUs (Intel Xeon).", "r²SCAN bands and permittivity of a strained layer in the DFT code (20 atoms): 153 s on 16 vCPUs (Intel Xeon).", "r²SCAN relaxation of the superlattice (120 atoms): 781 s on 16 vCPUs (Intel Xeon)."]}